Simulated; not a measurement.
{"material": "amorphous SiO₂/largely crystalline HfO₂ with an oxide layer of Dy, at 3.6×10¹⁴ cations/cm²", "family": "thinner and thicker dipole layers between amorphous silica and largely crystalline hafnia", "design": {"dopant": "Dy", "codopant": null, "share": 50, "cations": 4}, "added_cations_1e14_per_cm2": {"Dy": 3.63}, "method": "Learned potentials made this structure. NEP89 quenched the two films, and PET-MAD relaxed them, and then, with every mass set to 25 u, melted the middle of the stack at 5000 K, held it at 3200 K for 4.5 ps, cooled it to 1400 K in 9 ps and then to 100 K, and relaxed it. r²SCAN in our DFT code at 500 eV (PAW, Γ point, dipole correction) then relaxed it for up to 12 steps, towards 0.12 eV/Å. Atoms tagged 0 stayed where the potentials put them, and those tagged 2 moved as one body. The undoped stacks' and crystalline oxides' values were calculated beforehand in our DFT code, with the same PAW files. A threshold shift is the vacuum step of a blank, which is the same stack with a layer of HfO₂, less this stack's. The learned potential is poor for open 4f shells, so it melted Y in place of Dy, and only the DFT relaxation tells the two apart. There Dy is trivalent, with its 4f electrons held in the core, so their levels are left out of the gap. The blank's layer has as many cations as this one. What HSE06 adds to the blank is taken from a blank with eight. No cell was tested for whether bonds still join the silica to the hafnia.", "check_against_measurements": "At this dose the method failed its check. With La, Al and Y, mean shifts from the blank were 0.165 V off, where predicting no shift gives 0.166, though the three came out in the measured order. From the stack with no layer, which wasn't the check's zero, they were 0.05 V off. The measured values were interpolated or scaled from other doses, and the other elements and quantities are unchecked at this one. Measured with Dy alone, in other stacks: about −0.25 V from a 1 nm cap, of which an unknown share reached the interface (Van Elshocht et al., Journal of Vacuum Science and Technology B 27, 209, 2009).", "limits": "There is no silicon channel, gate metal or fixed charge, and the layer was put at the interface by hand. The potentials have no explicit long-range electrostatics. PET-MAD's energies favour large dipoles more than r²SCAN's do, so it probably exaggerates differences between layers. The slab's free faces can set its gap. The melt's height is fixed by an assumed volume for each oxide, which the added thickness mostly repeats.", "note": "This is one small glass. Its step scatters from glass to glass by 0.6 to 1.2 V, depending on the layer, so only the mean of many is a prediction. A state's shares are as our DFT code divides it among the atoms, and another division would give other shares.", "caution": "Some of these results are doubtful; see the notes after them.", "zero_of_the_shifts": "The blank only adds HfO₂ to HfO₂, which should shift nothing, yet its vacuum step lies 0.21 ± 0.05 V from that of the stack with no layer, for an unknown cause. So the zero of these shifts is unsure by about that much, and those from the blank were mostly more negative than the measured ones. This layer's mean shift is negative from the blank and positive from the stack with no layer, so the calculation doesn't show which way it moves a threshold.", "threshold_shift_of_all_cells_V": {"mean": -0.096, "standard_error": 0.072, "cells": 127, "mean_from_the_stack_with_no_layer": 0.116}, "r2SCAN": {"vacuum_step_hafnia_less_silica_eV": -1.912, "slab_gap_eV": 4.11, "highest_filled_state_shares": {"O": 0.95, "Si": 0.04, "Hf": 0.0, "Dy": 0.01}, "lowest_empty_state_shares": {"O": 0.4, "Si": 0.0, "Hf": 0.6, "Dy": 0.0}, "threshold_shift_V": 1.253, "largest_force_left_eV_per_angstrom": 0.08, "dopants": {"Dy": {"effective_coordination_number": 4.96, "oxygen_bond_angstrom": 2.256, "share_of_its_oxygens_on_Si": 0.61, "share_of_its_oxygens_on_Hf": 0.44}}, "Si_O_Si_bridges": 41, "oxygens_on_one_Si": 14, "O_O_bonds": 0}, "structure_from_the_learned_potentials": {"cell_angstrom": [10.5, 10.5, 28.0], "elements": "O O Si O O Si O O O O Si Si O Si O O Si Si Si O Si O O O Si Si O O O O Si Si O O O O Si O O O O O Si O Si Si O Si O O O O Si O O O O O O O O Si O Si Si Si O O Si O O O O O Hf O O O O O O Hf Hf Hf Hf O Hf Hf O O O O O O O Hf O Hf O O O O O O Hf O Hf Hf O O Hf O Hf O O O O O Hf Hf Hf O O Hf O O O Hf O O O Hf Hf O O Hf O O O O Hf Hf O O Dy O O O Dy O O Dy O Dy", "tags": "1001110011011110011100101001010001101000000101000011000101100111111101012112212121111221111122222121122112221122212211111111222211122122121122221111111111", "positions_angstrom": [[9.97, 4.544, 11.267], [4.109, 6.675, 7.448], [1.584, 4.051, 7.971], [1.679, 8.98, 12.493], [7.096, 4.48, 11.203], [0.93, 3.879, 10.882], [2.352, 7.379, 5.695], [8.678, 5.124, 7.588], [3.918, 1.415, 10.363], [8.647, 3.211, 9.595], [1.629, 8.667, 6.415], [8.538, 3.739, 11.108], [7.974, 4.139, 16.317], [1.857, 8.895, 9.573], [9.722, 8.002, 11.919], [1.655, 8.47, 8.041], [7.398, 9.168, 8.504], [7.216, 5.587, 15.906], [0.998, 0.855, 11.227], [0.828, 4.412, 14.681], [3.836, 0.393, 6.273], [2.869, 3.189, 7.503], [3.192, 5.217, 14.124], [0.127, 3.354, 7.807], [1.652, 5.08, 13.487], [7.943, 5.652, 6.224], [7.91, 9.407, 5.404], [1.083, 10.263, 10.033], [6.96, 10.434, 7.584], [1.383, 7.589, 10.421], [5.672, 6.67, 7.868], [6.789, 10.482, 5.963], [5.194, 10.15, 5.723], [3.441, 9.303, 9.802], [7.273, 8.461, 12.356], [5.534, 3.272, 6.629], [0.847, 7.747, 11.962], [0.074, 8.82, 5.927], [6.182, 8.06, 8.563], [6.534, 6.389, 6.536], [7.602, 4.289, 5.352], [2.514, 9.981, 6.021], [3.943, 3.288, 6.274], [5.759, 10.174, 9.903], [9.007, 8.393, 6.13], [8.286, 8.105, 11.124], [3.984, 0.674, 7.878], [2.973, 6.073, 6.442], [8.116, 2.613, 7.255], [3.692, 1.853, 5.519], [0.727, 2.301, 10.577], [1.658, 4.445, 9.564], [9.042, 3.619, 8.103], [3.614, 4.779, 5.62], [7.008, 1.477, 5.319], [5.32, 6.582, 11.158], [8.846, 6.849, 5.577], [1.848, 4.107, 12.197], [8.531, 2.557, 12.219], [8.65, 8.45, 7.728], [5.913, 5.393, 8.836], [4.345, 0.18, 9.38], [10.275, 0.54, 12.224], [9.26, 1.404, 13.107], [3.867, 1.302, 11.982], [6.479, 5.784, 10.405], [1.088, 6.485, 12.952], [4.427, 2.604, 12.74], [7.038, 2.917, 6.089], [8.15, 9.265, 9.982], [1.665, 5.462, 7.193], [2.248, 1.083, 12.267], [0.443, 5.971, 22.675], [9.278, 5.932, 19.035], [4.118, 3.364, 14.515], [8.083, 7.712, 20.666], [5.362, 0.717, 20.861], [2.57, 2.182, 14.899], [8.127, 2.46, 22.62], [4.148, 9.509, 19.039], [0.437, 2.471, 22.68], [5.6, 9.651, 17.157], [3.189, 7.703, 18.503], [2.689, 4.435, 18.272], [3.934, 6.564, 15.601], [0.436, 9.474, 22.681], [6.835, 4.212, 22.248], [8.384, 7.685, 18.39], [9.516, 9.508, 19.016], [4.664, 7.853, 17.093], [7.85, 6.726, 10.377], [6.296, 3.691, 18.482], [8.083, 4.209, 20.662], [8.127, 9.457, 22.626], [5.362, 4.217, 20.858], [1.585, 7.722, 22.252], [0.112, 0.719, 20.864], [2.742, 0.526, 18.471], [2.833, 7.728, 20.665], [4.123, 0.613, 17.015], [0.63, 9.624, 15.096], [8.083, 0.708, 20.668], [5.362, 7.72, 20.86], [8.998, 2.486, 18.958], [5.134, 2.556, 17.432], [0.11, 7.721, 20.865], [4.247, 2.467, 21.147], [6.833, 7.712, 22.251], [6.73, 9.709, 15.574], [9.16, 0.655, 16.836], [1.583, 0.722, 22.255], [8.132, 5.956, 22.621], [9.498, 2.466, 21.149], [6.61, 1.117, 17.554], [5.686, 2.465, 22.675], [2.878, 9.473, 22.625], [7.262, 6.247, 17.456], [1.292, 1.074, 17.218], [8.15, 4.279, 18.419], [0.155, 9.747, 16.935], [0.852, 2.728, 15.765], [3.796, 3.95, 16.69], [7.924, 6.564, 14.871], [8.232, 0.589, 18.611], [2.834, 4.22, 20.662], [2.884, 5.972, 22.616], [2.881, 2.475, 22.624], [9.5, 5.966, 21.149], [8.177, 0.367, 13.695], [9.264, 8.259, 16.714], [3.627, 2.484, 18.889], [9.496, 9.468, 21.152], [6.832, 0.712, 22.252], [7.016, 9.242, 18.494], [5.69, 5.965, 22.672], [4.25, 5.968, 21.143], [3.911, 5.917, 19.109], [0.112, 4.216, 20.864], [1.03, 3.782, 17.485], [1.768, 9.154, 18.105], [1.588, 4.219, 22.25], [4.246, 9.469, 21.15], [5.685, 9.465, 22.678], [2.833, 0.726, 20.668], [2.555, 9.937, 14.099], [3.684, 8.129, 14.547], [5.647, 2.486, 15.434], [2.495, 6.346, 17.088], [7.624, 1.467, 15.462], [4.427, 10.44, 12.666], [9.814, 2.093, 14.509], [5.24, 8.71, 11.505], [5.638, 5.425, 15.419], [8.315, 8.608, 14.428]]}, "structure_after_r2SCAN": {"cell_angstrom": [10.5, 10.5, 28.0], "elements": "O O Si O O Si O O O O Si Si O Si O O Si Si Si O Si O O O Si Si O O O O Si Si O O O O Si O O O O O Si O Si Si O Si O O O O Si O O O O O O O O Si O Si Si Si O O Si O O O O O Hf O O O O O O Hf Hf Hf Hf O Hf Hf O O O O O O O Hf O Hf O O O O O O Hf O Hf Hf O O Hf O Hf O O O O O Hf Hf Hf O O Hf O O O Hf O O O Hf Hf O O Hf O O O O Hf Hf O O Dy O O O Dy O O Dy O Dy", "tags": "1001110011011110011100101001010001101000000101000011000101100111111101012112212121111221111122222121122112221122212211111111222211122122121122221111111111", "positions_angstrom": [[9.856, 4.644, 11.185], [4.109, 6.675, 7.448], [1.584, 4.051, 7.971], [1.559, 9.06, 12.436], [7.012, 4.549, 11.198], [0.81, 3.957, 10.832], [2.352, 7.379, 5.695], [8.678, 5.124, 7.588], [3.805, 1.457, 10.32], [8.569, 3.235, 9.578], [1.629, 8.667, 6.415], [8.44, 3.808, 11.068], [7.667, 4.201, 16.15], [1.702, 8.959, 9.562], [9.499, 8.182, 12.018], [1.655, 8.47, 8.041], [7.398, 9.168, 8.504], [6.914, 5.644, 15.717], [0.838, 0.935, 11.152], [0.486, 4.52, 14.582], [3.836, 0.393, 6.273], [2.869, 3.189, 7.503], [2.875, 5.364, 14.081], [0.127, 3.354, 7.807], [1.356, 5.193, 13.431], [7.943, 5.652, 6.224], [7.91, 9.407, 5.404], [0.931, 10.354, 9.949], [6.96, 10.434, 7.584], [1.092, 7.7, 10.395], [5.672, 6.67, 7.868], [6.789, 10.482, 5.963], [5.194, 10.15, 5.723], [3.275, 9.354, 9.857], [7.024, 8.55, 12.303], [5.534, 3.272, 6.629], [0.62, 7.882, 11.952], [0.074, 8.82, 5.927], [6.182, 8.06, 8.563], [6.534, 6.389, 6.536], [7.602, 4.289, 5.352], [2.514, 9.981, 6.021], [3.943, 3.288, 6.274], [5.607, 10.121, 9.994], [9.007, 8.393, 6.13], [8.103, 8.21, 11.134], [3.984, 0.674, 7.878], [2.973, 6.073, 6.442], [8.116, 2.613, 7.255], [3.692, 1.853, 5.519], [0.57, 2.386, 10.529], [1.639, 4.477, 9.558], [9.042, 3.619, 8.103], [3.614, 4.779, 5.62], [7.008, 1.477, 5.319], [5.187, 6.613, 11.118], [8.846, 6.849, 5.577], [1.664, 4.199, 12.184], [8.423, 2.646, 12.193], [8.65, 8.45, 7.728], [5.913, 5.393, 8.836], [4.248, 0.184, 9.399], [10.131, 0.595, 12.161], [9.094, 1.44, 13.035], [3.714, 1.394, 11.935], [6.384, 5.84, 10.406], [0.81, 6.596, 12.906], [4.22, 2.747, 12.637], [7.038, 2.917, 6.089], [8.102, 9.348, 9.976], [1.665, 5.462, 7.193], [2.086, 1.161, 12.191], [0.061, 6.068, 22.523], [8.908, 6.028, 18.893], [3.877, 3.532, 14.385], [7.701, 7.809, 20.514], [4.981, 0.813, 20.71], [2.321, 2.34, 14.781], [7.746, 2.557, 22.469], [3.799, 9.622, 18.891], [0.056, 2.568, 22.528], [5.279, 9.744, 16.956], [2.86, 7.814, 18.358], [2.372, 4.537, 18.138], [3.665, 6.695, 15.498], [0.054, 9.57, 22.53], [6.454, 4.308, 22.096], [8.025, 7.768, 18.219], [9.159, 9.59, 18.869], [4.392, 7.922, 17.014], [7.746, 6.804, 10.416], [5.974, 3.762, 18.314], [7.702, 4.306, 20.511], [7.746, 9.554, 22.475], [4.981, 4.313, 20.706], [1.203, 7.819, 22.1], [-0.269, 0.816, 20.712], [2.411, 0.622, 18.313], [2.451, 7.824, 20.514], [3.762, 0.678, 16.825], [0.344, 9.668, 14.972], [7.701, 0.805, 20.516], [4.981, 7.816, 20.708], [8.652, 2.568, 18.802], [4.804, 2.634, 17.28], [-0.271, 7.818, 20.714], [3.866, 2.564, 20.995], [6.452, 7.809, 22.099], [6.457, 9.786, 15.416], [8.799, 0.697, 16.695], [1.201, 0.818, 22.104], [7.751, 6.053, 22.469], [9.117, 2.563, 20.998], [6.253, 1.175, 17.4], [5.305, 2.562, 22.523], [2.497, 9.57, 22.474], [6.933, 6.329, 17.256], [0.95, 1.167, 17.069], [7.826, 4.358, 18.254], [-0.174, 9.83, 16.795], [0.598, 2.843, 15.657], [3.488, 4.06, 16.572], [7.624, 6.612, 14.679], [7.875, 0.665, 18.457], [2.452, 4.316, 20.51], [2.502, 6.068, 22.464], [2.499, 2.571, 22.472], [9.119, 6.062, 20.997], [7.977, 0.416, 13.567], [8.952, 8.32, 16.564], [3.294, 2.564, 18.741], [9.115, 9.565, 21.001], [6.45, 0.808, 22.101], [6.671, 9.318, 18.311], [5.308, 6.062, 22.52], [3.869, 6.065, 20.992], [3.56, 6.023, 18.97], [-0.269, 4.313, 20.712], [0.707, 3.906, 17.378], [1.43, 9.254, 17.96], [1.206, 4.316, 22.098], [3.864, 9.566, 20.999], [5.304, 9.561, 22.527], [2.452, 0.822, 20.517], [2.316, 10.103, 14.055], [3.493, 8.303, 14.488], [5.349, 2.576, 15.31], [2.187, 6.476, 16.935], [7.315, 1.526, 15.295], [4.247, 10.569, 12.698], [9.612, 2.096, 14.459], [4.954, 8.726, 11.576], [5.326, 5.468, 15.24], [8.116, 8.665, 14.316]]}, "notes_on_the_results": {"known_limit": "Where our DFT code holds a lanthanide's 4f shell in the core, it uses pslibrary's PAW files with an added f projector. That projector was set by agreement with VASP, so a repeat in VASP isn't wholly independent. "}, "run_times": ["melt and quench of 2 cells with the learned potential PET-MAD, 64 runs (154 atoms): 2,453 to 8,651 s each on 4 vCPUs (AMD EPYC, Intel Xeon).", "r²SCAN relaxation in our DFT code, 128 runs (154 atoms): 119 to 1,497 s each on 16 vCPUs (AMD EPYC, Intel Xeon).", "HSE06 single point in our DFT code, 4 runs (154 atoms): 420 to 805 s each on 16 vCPUs (AMD EPYC, Intel Xeon)."]}